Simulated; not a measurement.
{"material": "amorphous Al₁O₁.₂₉N₀.₁₄ on GaN", "family": "amorphous insulators on GaN and silicon carbide", "design": {"channel": "GaN", "host": "Al", "guest": null, "share": 0.4, "nitrogen": 0.1}, "what": "band alignment of amorphous Al₁O₁.₂₉N₀.₁₄ on GaN(0001)", "method": "The line-up is the mean of 10 stacks in r²SCAN, and the insulator's edges are the median of 6 vibrating cells in dielectric-dependent PBE0. All were quenched with the learned potential PET-MAD. The channel's edges are HSE06's, with spin–orbit coupling. The code is our DFT code, but for the channel's lattice and spin–orbit shift and the permittivity, which are VASP's. The interfaces are abrupt, with no interlayer. A stack has a gap if r²SCAN gives it over 0.3 eV at its one k-point. The others are averaged in, and the barriers are unsound if they are the majority. VASP is version 6.6.1, in our patched build r9 for the channel, and our patched build r10 for the permittivity. Stacks and cells of the glass are tested by their structures, with limits of our own, and those that fail are left out of the means. A stack fails if no chain of bonds leads through its insulator, if it holds a molecule of N₂, or if it partly crystallised. A cell of the glass fails for either of the last two reasons, and also counts as partly crystallised if neighbouring cations' bond-order vectors q₆ overlap by over 0.5 on average. One with a bond between two anions is also run in r²SCAN on 2×2×2 k-points, and fails unless it has a gap of at least 0.5 eV there. Any that fail several tests are counted under only one. The method's own check against measurements was made without these tests. PET-MAD gives forces in two ways, as the gradient of its energy and by a quicker direct prediction, which needn't agree with it. The glass alone was quenched with the gradient. The stacks, and the glasses in the method's own check against measurements, were quenched with the direct forces. On average, the middles of the stacks' films are 95% as dense as the glass. The optical permittivity is from r²SCAN in VASP.", "check_against_measurements": {"summary": "Barriers for holes were compared with 18 photoemission values from three groups, mostly of simple oxides on GaN. A change of insulator within one group's values was 0.63 eV off, against 1.03 eV for predicting no change, but among the metal oxides alone it was hardly better than predicting no change. Barriers for electrons failed the same check (1.6 eV off, no better than no change), and oxynitrides, the interface's own dipole and the other properties are unchecked.", "properties": {"barrier for holes": {"bar": "missed, with an error in a change of 0.63 eV, where 0.5 was allowed and predicting no change gives 1.03", "least_change_taken_as_resolved": "0.65 eV"}}, "failed": {"barrier for electrons": "an error in a change of 1.63 eV, against a bar of 0.50 and 1.60 for predicting no change"}}, "known_limit": "Against 12 measured cases on GaN and SiC, ten of this method's conduction edges were within about 0.8 eV, as often high as low. MgO's was about 3 eV too low, and that of an oxide of Al and Ti 1.5 eV too high. So a change in the barrier for electrons between insulators was no better than predicting none.", "caveats": ["By our own rule, a cell is partly crystallised if its cations' strongest Bragg peak is over half a perfect crystal's. Glassy ones have 0.15 to 0.4 of it, and some lie between.", "The hybrid's gaps of these glasses can miss those of real films by about 2 eV either way. Silica's is 9.9 eV against a measured 8.9 (Afanas'ev and Stesmans, 2000), and MgO's barriers on GaN are 2.3 eV for holes and 0.1 for electrons, against a measured 1.2 and 2.8 (Supardan and colleagues, 2019)."], "against_photoemission": "This very pair wasn't compared. In the check's Al₂O₃ on GaN, the insulator's conduction edge over the channel's valence edge is 0.13 eV above the median of 3 series of measurements (whose values span 0.8 eV), and the barrier for holes is within 0.1 eV of the median of 2 series of measurements (whose values span 0.8 eV). Nitrogen moves the valence edge, and this design may miss by another amount.", "percent_of_stacks_with_a_gap": 100.0, "channel_gap_ev": 3.154, "values": {"electron_barrier_ev": 2.392, "hole_barrier_ev": 1.05, "insulator_gap_ev": 6.596, "density_g_cm3": 3.122, "optical_permittivity": 2.936}, "standard_errors_of_sampling": {"electron_barrier_ev": 0.153, "hole_barrier_ev": 0.166, "insulator_gap_ev": 0.047, "density_g_cm3": 0.044, "optical_permittivity": 0.029}, "tests_of_the_structures": {"stacks": {"calculated": 10, "passed": 10}, "cells_of_the_glass": {"calculated": 6, "passed": 6}}, "definitions": "The barrier for holes is the channel's valence edge less the insulator's, and that for electrons is the insulator's conduction edge less the channel's. By our own rule, the glass's valence edge passes over one filled level for every 20 anions, which in oxides usually puts it 0.2 to 0.7 eV under the highest, and with nitrogen can put it further. Its conduction edge passes over up to as many empty levels that are spread over fewer than ten atoms.", "run_times": ["r²SCAN and HSE06 on the channel's crystal in our DFT code (4 atoms): 11 s on 16 vCPUs (Intel Xeon).", "melt and quench of the insulator on the channel with PET-MAD, 10 runs (310 atoms): 730 to 1,900 s each on 16 vCPUs (AMD EPYC, Intel Xeon).", "r²SCAN relaxation of the stack in our DFT code, 10 runs (400 atoms): 279 to 540 s each on 16 vCPUs (AMD EPYC, Intel Xeon).", "melt, quench and vibrations of the glass with PET-MAD, on its energy's gradient, 6 runs (124 atoms): 2,167 to 2,810 s each on 4 vCPUs (Intel Xeon).", "r²SCAN relaxation of the glass in our DFT code, 6 runs (124 atoms): 77 to 310 s each on 16 vCPUs (AMD EPYC).", "levels of the glass in our DFT code, once with HSE06 and twice with dielectric-dependent PBE0, 6 runs (124 atoms): 127 to 286 s each on 16 vCPUs (AMD EPYC, Intel Xeon)."]}